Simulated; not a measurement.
{"series": "Ions by the loss of X from CClX, in the gas", "what_changes": "the ligand X", "about": "These values are gathered from the members' own records, and the series may have further members that aren't given here. A pair of members is compared in the methods that have both. The methods disagree on it if two put it in opposite orders, each by more than any stated margin, and it's otherwise too close to tell if one is within that margin. Signs are counted likewise. A percentage is null where the mean size is within the margin. Agreement between methods doesn't show that they're right.", "quantities": [{"quantity": "the threshold at 0 K of dissociative attachment, with the electron on what is lost, in eV", "methods_and_checks": ["A threshold is the least energy that an electron has to bring for the parts at rest, with no barrier or resonance calculated, and a negative one means that the step gives out energy. Single points in PySCF, in a triple-zeta basis with diffuse functions (quadruple zeta for CCSD(T)), on ωB97X-D3(BJ) structures, with a shared spin–orbit shift and, unless the value is vertical, zero-point energy. A member may never have been made. Each ion has the lowest form that any start reached. Other isomers weren't searched for, and may lie lower. Thresholds of attachment aren't checked against measurements."], "members": [{"member": "e⁻ + CHCl → CCl + H⁻ (X = H)", "note": "The methods disagree on the spin of CHCl: the triplet is lower in PBE0-D3(BJ), by up to 0.04 eV. The relaxed CHCl is taken as the singlet in every method. In the reference determinant of CCSD(T), CHCl is a mixture of spins (⟨S²⟩ is 0.42, against 0.00 for a pure singlet), which makes CCSD(T) less sure.", "ωB97M-V": 2.61, "PBE0-D3(BJ)": 2.63, "r²SCAN-D4": 2.67, "B2GP-PLYP-D3(BJ)": 2.74, "CCSD(T)": 2.57}, {"member": "e⁻ + CFCl → CCl + F⁻ (X = F)", "ωB97M-V": 1.69, "PBE0-D3(BJ)": 1.67, "r²SCAN-D4": 1.65, "B2GP-PLYP-D3(BJ)": 1.49, "CCSD(T)": 1.56}, {"member": "e⁻ + CCl2 → CCl + Cl⁻ (X = Cl)", "ωB97M-V": -0.23, "PBE0-D3(BJ)": -0.16, "r²SCAN-D4": -0.22, "B2GP-PLYP-D3(BJ)": -0.3, "CCSD(T)": -0.26}, {"member": "e⁻ + CClBr → CCl + Br⁻ (X = Br)", "ωB97M-V": -0.67, "PBE0-D3(BJ)": -0.58, "r²SCAN-D4": -0.62, "B2GP-PLYP-D3(BJ)": -0.7, "CCSD(T)": -0.68}, {"member": "e⁻ + CClI → CCl + I⁻ (X = I)", "ωB97M-V": -1.1, "PBE0-D3(BJ)": -0.96, "r²SCAN-D4": -0.98, "B2GP-PLYP-D3(BJ)": -1.03, "CCSD(T)": -1.04}], "agreement": {"margin": 0.05, "all methods": {"on_each_member's_sign": {"agree": 5, "disagree": 0}, "on_each_pair's_order": {"agree": 10, "disagree": 0}}, "PBE0-D3(BJ) against ωB97M-V": {"on_each_member's_sign": {"agree": 5, "disagree": 0}, "on_each_pair's_order": {"agree": 10, "disagree": 0}, "mean_difference": 0.06, "mean_absolute_difference_as_percent_of_the_mean_size": 5.4, "mean_absolute_difference_in_changes_between_members_as_percent_of_their_mean_size": 4.0}, "r²SCAN-D4 against ωB97M-V": {"on_each_member's_sign": {"agree": 5, "disagree": 0}, "on_each_pair's_order": {"agree": 10, "disagree": 0}, "mean_difference": 0.04, "mean_absolute_difference_as_percent_of_the_mean_size": 4.4, "mean_absolute_difference_in_changes_between_members_as_percent_of_their_mean_size": 3.8}, "B2GP-PLYP-D3(BJ) against ωB97M-V": {"on_each_member's_sign": {"agree": 5, "disagree": 0}, "on_each_pair's_order": {"agree": 10, "disagree": 0}, "mean_difference": -0.02, "mean_absolute_difference_as_percent_of_the_mean_size": 7.9, "mean_absolute_difference_in_changes_between_members_as_percent_of_their_mean_size": 8.2}, "CCSD(T) against ωB97M-V": {"on_each_member's_sign": {"agree": 5, "disagree": 0}, "on_each_pair's_order": {"agree": 10, "disagree": 0}, "mean_difference": -0.03, "mean_absolute_difference_as_percent_of_the_mean_size": 4.3, "mean_absolute_difference_in_changes_between_members_as_percent_of_their_mean_size": 4.2}}}, {"quantity": "the threshold at 0 K of dissociative ionisation, in eV", "methods_and_checks": ["A threshold is the least energy that an electron has to bring for the parts at rest, with no barrier or resonance calculated, and a negative one means that the step gives out energy. Single points in PySCF, in a triple-zeta basis with diffuse functions (quadruple zeta for CCSD(T)), on ωB97X-D3(BJ) structures, with a shared spin–orbit shift and, unless the value is vertical, zero-point energy. A member may never have been made. Each ion has the lowest form that any start reached. Other isomers weren't searched for, and may lie lower. The check that follows covers only the members that are marked as within it. On 16 measured thresholds of dissociative ionisation (of halomethanes, three hydrides and three carbonyls), ωB97M-V is off by a mean of 0.25 eV (2.1%), which passes the limit of 3% that was set beforehand, as do its trends."], "members": [{"member": "e⁻ + CHCl → CCl⁺ + H + 2 e⁻ (X = H)", "note": "It's within the check. The methods disagree on the spin of CHCl: the triplet is lower in PBE0-D3(BJ), by up to 0.04 eV. The relaxed CHCl is taken as the singlet in every method. In the reference determinant of CCSD(T), CHCl is a mixture of spins (⟨S²⟩ is 0.42, against 0.00 for a pure singlet), which makes CCSD(T) less sure.", "ωB97M-V": 12.16, "PBE0-D3(BJ)": 12.29, "r²SCAN-D4": 12.45, "B2GP-PLYP-D3(BJ)": 12.14, "CCSD(T)": 12.08}, {"member": "e⁻ + CFCl → CCl⁺ + F + 2 e⁻ (X = F)", "note": "It's within the check.", "ωB97M-V": 13.81, "PBE0-D3(BJ)": 13.97, "r²SCAN-D4": 14.03, "B2GP-PLYP-D3(BJ)": 13.73, "CCSD(T)": 13.7}, {"member": "e⁻ + CCl2 → CCl⁺ + Cl + 2 e⁻ (X = Cl)", "note": "It's within the check.", "ωB97M-V": 12.14, "PBE0-D3(BJ)": 12.43, "r²SCAN-D4": 12.45, "B2GP-PLYP-D3(BJ)": 12.1, "CCSD(T)": 12.05}, {"member": "e⁻ + CClBr → CCl⁺ + Br + 2 e⁻ (X = Br)", "note": "It's within the check.", "ωB97M-V": 11.35, "PBE0-D3(BJ)": 11.75, "r²SCAN-D4": 11.81, "B2GP-PLYP-D3(BJ)": 11.43, "CCSD(T)": 11.37}, {"member": "e⁻ + CClI → CCl⁺ + I + 2 e⁻ (X = I)", "note": "It's within the check.", "ωB97M-V": 10.62, "PBE0-D3(BJ)": 11.08, "r²SCAN-D4": 11.12, "B2GP-PLYP-D3(BJ)": 10.77, "CCSD(T)": 10.69}], "agreement": {"margin": 0.05, "all methods": {"on_each_member's_sign": {"agree": 5, "disagree": 0}, "on_each_pair's_order": {"agree": 9, "disagree": 0, "too_close_to_tell": 1}}, "PBE0-D3(BJ) against ωB97M-V": {"on_each_member's_sign": {"agree": 5, "disagree": 0}, "on_each_pair's_order": {"agree": 9, "disagree": 0, "too_close_to_tell": 1}, "mean_difference": 0.288, "mean_absolute_difference_as_percent_of_the_mean_size": 2.4, "mean_absolute_difference_in_changes_between_members_as_percent_of_their_mean_size": 12.5}, "r²SCAN-D4 against ωB97M-V": {"on_each_member's_sign": {"agree": 5, "disagree": 0}, "on_each_pair's_order": {"agree": 9, "disagree": 0, "too_close_to_tell": 1}, "mean_difference": 0.356, "mean_absolute_difference_as_percent_of_the_mean_size": 3.0, "mean_absolute_difference_in_changes_between_members_as_percent_of_their_mean_size": 10.2}, "B2GP-PLYP-D3(BJ) against ωB97M-V": {"on_each_member's_sign": {"agree": 5, "disagree": 0}, "on_each_pair's_order": {"agree": 9, "disagree": 0, "too_close_to_tell": 1}, "mean_difference": 0.018, "mean_absolute_difference_as_percent_of_the_mean_size": 0.6, "mean_absolute_difference_in_changes_between_members_as_percent_of_their_mean_size": 8.1}, "CCSD(T) against ωB97M-V": {"on_each_member's_sign": {"agree": 5, "disagree": 0}, "on_each_pair's_order": {"agree": 9, "disagree": 0, "too_close_to_tell": 1}, "mean_difference": -0.038, "mean_absolute_difference_as_percent_of_the_mean_size": 0.6, "mean_absolute_difference_in_changes_between_members_as_percent_of_their_mean_size": 6.5}}}, {"quantity": "the threshold at 0 K of dissociative attachment, with the electron on what remains, in eV", "methods_and_checks": ["A threshold is the least energy that an electron has to bring for the parts at rest, with no barrier or resonance calculated, and a negative one means that the step gives out energy. Single points in PySCF, in a triple-zeta basis with diffuse functions (quadruple zeta for CCSD(T)), on ωB97X-D3(BJ) structures, with a shared spin–orbit shift and, unless the value is vertical, zero-point energy. A member may never have been made. Each ion has the lowest form that any start reached. Other isomers weren't searched for, and may lie lower. Thresholds of attachment aren't checked against measurements."], "members": [{"member": "e⁻ + CHCl → CCl⁻ + H (X = H)", "note": "The methods disagree on the spin of CHCl: the triplet is lower in PBE0-D3(BJ), by up to 0.04 eV. The relaxed CHCl is taken as the singlet in every method. In the reference determinant of CCSD(T), CHCl is a mixture of spins (⟨S²⟩ is 0.42, against 0.00 for a pure singlet), which makes CCSD(T) less sure.", "ωB97M-V": 2.21, "PBE0-D3(BJ)": 1.95, "r²SCAN-D4": 1.99, "B2GP-PLYP-D3(BJ)": 2.07, "CCSD(T)": 2.13}, {"member": "e⁻ + CFCl → CCl⁻ + F (X = F)", "ωB97M-V": 3.86, "PBE0-D3(BJ)": 3.62, "r²SCAN-D4": 3.57, "B2GP-PLYP-D3(BJ)": 3.66, "CCSD(T)": 3.75}, {"member": "e⁻ + CCl2 → CCl⁻ + Cl (X = Cl)", "ωB97M-V": 2.19, "PBE0-D3(BJ)": 2.08, "r²SCAN-D4": 1.99, "B2GP-PLYP-D3(BJ)": 2.03, "CCSD(T)": 2.1}, {"member": "e⁻ + CClBr → CCl⁻ + Br (X = Br)", "ωB97M-V": 1.4, "PBE0-D3(BJ)": 1.41, "r²SCAN-D4": 1.35, "B2GP-PLYP-D3(BJ)": 1.36, "CCSD(T)": 1.42}, {"member": "e⁻ + CClI → CCl⁻ + I (X = I)", "ωB97M-V": 0.67, "PBE0-D3(BJ)": 0.74, "r²SCAN-D4": 0.66, "B2GP-PLYP-D3(BJ)": 0.7, "CCSD(T)": 0.74}], "agreement": {"margin": 0.05, "all methods": {"on_each_member's_sign": {"agree": 5, "disagree": 0}, "on_each_pair's_order": {"agree": 9, "disagree": 0, "too_close_to_tell": 1}}, "PBE0-D3(BJ) against ωB97M-V": {"on_each_member's_sign": {"agree": 5, "disagree": 0}, "on_each_pair's_order": {"agree": 9, "disagree": 0, "too_close_to_tell": 1}, "mean_difference": -0.106, "mean_absolute_difference_as_percent_of_the_mean_size": 6.7, "mean_absolute_difference_in_changes_between_members_as_percent_of_their_mean_size": 12.7}, "r²SCAN-D4 against ωB97M-V": {"on_each_member's_sign": {"agree": 5, "disagree": 0}, "on_each_pair's_order": {"agree": 9, "disagree": 0, "too_close_to_tell": 1}, "mean_difference": -0.154, "mean_absolute_difference_as_percent_of_the_mean_size": 7.5, "mean_absolute_difference_in_changes_between_members_as_percent_of_their_mean_size": 10.2}, "B2GP-PLYP-D3(BJ) against ωB97M-V": {"on_each_member's_sign": {"agree": 5, "disagree": 0}, "on_each_pair's_order": {"agree": 9, "disagree": 0, "too_close_to_tell": 1}, "mean_difference": -0.102, "mean_absolute_difference_as_percent_of_the_mean_size": 5.5, "mean_absolute_difference_in_changes_between_members_as_percent_of_their_mean_size": 8.1}, "CCSD(T) against ωB97M-V": {"on_each_member's_sign": {"agree": 5, "disagree": 0}, "on_each_pair's_order": {"agree": 9, "disagree": 0, "too_close_to_tell": 1}, "mean_difference": -0.038, "mean_absolute_difference_as_percent_of_the_mean_size": 3.6, "mean_absolute_difference_in_changes_between_members_as_percent_of_their_mean_size": 6.5}}}]}